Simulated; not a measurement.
{"formula": "Rb2S2", "space_group": "P-62m", "property": "point defect", "of": {"defect": "Cl on S's site", "site": ["S", "4h", "1/3", "2/3", 0.1786]}, "method": {"name": "HSE06 supercell at one k-point, with the atoms held where r²SCAN+rVV10 left them after a search in PBEsol, and corrected for its size", "program": "VASP 6.6.1, with our DFT code for the band gap and the permittivities, and pydefect 0.10.1 for the correction"}, "notes": ["Charges from +1 to −1 were calculated, in a supercell of 48 atoms whose images lie 10.7 Å apart. There, at one mean-value k-point, away from Γ, VASP relaxed 14 defect structures with PBEsol, and then, with r²SCAN+rVV10, the best at each charge that the defect held. A relaxation stops, often at its first step in the second functional, once it is predicted to gain under 4 meV more in the first or 8 meV in the second, and that gain is counted. One that runs out of steps may have up to 50 meV left. The size correction (after Kumagai and Oba) uses a static permittivity of 4.7 to 6.4 by axis. Of two sites it is on the one that is lowest at a charge of +1, by 0.06 eV in PBEsol. Its other charges were started only there, and on another site its levels may differ.", "Only the nearest neighbours are listed, so longer bonds may be left out.", "The remaining notes are on the crystal's structure and ground state.", "The gap in r²SCAN+rVV10 is typically 20 to 30% too narrow, by our tests."], "caution": "Some of these results are doubtful; see the notes after them.", "structure": {"cell": {"a": 8.855, "c": 5.981}, "sites": [["Rb", "3f", 0.3054, 0, 0], ["Rb", "3g", 0.6408, 0, 0.5], ["S", "2e", 0, 0, 0.3228], ["S", "4h", "1/3", "2/3", 0.1786]], "relaxed_in": "r²SCAN+rVV10", "starting_structure": "a calculated one from the Materials Project"}, "values": {"host_band_gap_eV": 2.67, "stable_charges": null, "transition_levels": [{"charges": "+1/-1", "above_valence_band_eV": null, "below_conduction_band_eV": null}]}, "ground_state": {"method": "r²SCAN+rVV10", "program": "our DFT code", "energy_above_hull_meV_per_atom": 0, "magnetic_order": "none"}, "notes_on_the_results": {"notes": ["VASP then ran HSE06 on two of the defect's structures and on the perfect cell, with the atoms held. Those are the states that were stable in r²SCAN or might become so, and the hybrid hasn't tested any other charge. The valence-band top is the perfect cell's highest level, moved by r²SCAN's step from its k-point to the true top, and the gap of 2.7 eV is HSE06's by our DFT code.", "The study in r²SCAN has these doubts. At a charge of +1, but for the move of the valence-band top to HSE06's, holes are bound hardly more deeply than in the perfect crystal, if at all, and may lie on the host. So that charge isn't counted. Whether a charge more positive than −1 is stable isn't known, since that turns on an energy that this method can't give. The hybrid ran only on its structures, so a level beside a charge of +1 isn't settled here either.", "As the Fermi level rises through the gap, the defect's charge seems to go from +1 to −1. (+1/−1) isn't settled: at a charge of 0, not every starting structure settled in the search for a distortion that traps its hole. Whatever that state's energy, the charges +1 and −1 cross 1.04 eV above the valence-band top and 1.64 eV below the conduction-band bottom, so the acceptor level is at least that deep. The charge of +1 may not be stable at all, since the state at a charge of 0 may lie lower.", "Counting from the valence-band top, the study from r²SCAN+rVV10's energies, in the same gap, has (+1/−1) unsettled at 0.87 eV. Not all of that study's levels are settled.", "At a charge of +1, it has 6 Rb at 3.22 to 3.41 Å and 1 S at 3.82 Å, where S had 2 S at 2.14 to 3.84 Å and 6 Rb at 3.26 to 3.43 Å (of which 1 S is now 4.75 Å away), and one S atom has moved 2.6 Å away from the defect's site. At a charge of −1, it has 6 Rb at 3.24 to 3.32 Å and 2 S at 3.46 Å, where S had 1 S at 2.14 Å and 6 Rb at 3.26 to 3.43 Å, and lies 0.5 Å off the site, and 2 S atoms have moved 0.8 Å off their sites.", "At a charge of −1, HSE06 leaves a force of 1.0 eV/Å, net of any in the perfect cell, on an atom, so that state might gain up to some tenths of an eV by relaxing.", "Not every starting structure settled in the search for a distortion that traps a hole at a charge of −1, so a lower state at a charge of 0 may have been missed.", "HSE06 often makes so wide a gap too narrow, by a few tenths of an eV or, in the widest, by over 2 eV, so levels may lie further from one edge or both than is given, and one just inside the true gap may be missed.", "Another form of this crystal is 1 meV per atom lower, so this one may be unstable to a distortion that this supercell can't hold."], "on_the_method": {"known_error": "Twenty donors' levels were 0.13 eV from measured ones on average, but the eight deeper than 0.1 eV were 0.3 off and the worst 1.2."}}, "run_times": {"this_property": ["Our DFT code, r²SCAN single point, 2 runs (12 atoms): 10 s (36 k-points) and 16 s (175 k-points) on 4 vCPUs (AMD EPYC).", "Our DFT code, r²SCAN single point with band energies (12 atoms, 36 k-points, bands at 45 k-points): 9 s on 16 vCPUs (AMD EPYC).", "Our DFT code, r²SCAN single point with band energies, 2 runs (12 atoms, 36 k-points): 13 s (bands at 13 k-points) and 15 s (bands at 11 k-points) on 4 vCPUs (AMD EPYC).", "Our DFT code, HSE06 single point (12 atoms, 36 k-points): 38 s on 16 vCPUs (AMD EPYC).", "Our DFT code, r²SCAN single point with band energies (12 atoms, 80 k-points, bands at 4 k-points): 12 s on 4 vCPUs (AMD EPYC).", "Our DFT code, r²SCAN DFPT Γ-point phonons, permittivity and Born charges with their ground state (12 atoms, 45 k-points, further k-points of its own for the field's response): 40 s on 16 vCPUs (AMD EPYC).", "pydefect, finite-size charge corrections, 29 runs: 2 to 5 s each on 4 vCPUs, summing to 89 s.", "Its runs, timed or not, include those on the perfect crystal, and the semilocal search for the defect's structures."]}}